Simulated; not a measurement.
{"formula": "CdV2O6", "space_group": "C2/m", "property": "large polarons", "method": {"name": "r²SCAN, by Fröhlich's model and Feynman's solution of it, from the band masses, the Born charges and the vibrations at Γ", "program": "dft", "known_error": "In our tests on six simple semiconductors and halides, the electrons' coupling lay within 20% of the value that follows from measurements in five (listed by Devreese, arXiv:cond-mat/0004497) and was half of it in CuCl (whose measured phonon we took from memory), and holes, edges of d or f bands and compounds of Pb, Bi or Po weren't tested."}, "notes": ["Masses are in electron masses, at the polar phonons' energy from each band edge, and α is the Fröhlich coupling. The model leaves out short-range forces, which can trap a carrier whatever its α.", "Here k is in the reciprocal vectors of the cell that is given.", "The remaining notes are on the crystal's structure and ground state.", "In our tests on thirteen oxides of pentavalent V, the gap in r²SCAN was from 13% narrower than the measured one to 30% wider, and more often wider."], "values": {"electron_frohlich_coupling": 3.01, "electron_polaron_binding_meV": 210, "electron_polaron_mass_m_e": 5.3, "hole_frohlich_coupling": 2.23, "hole_polaron_binding_meV": 164, "hole_polaron_mass_m_e": 2.2, "mean_longitudinal_polar_phonon_meV": 69}, "structure": {"cell": {"a": 9.403, "b": 3.538, "c": 6.979, "beta": 112.48}, "sites": [["Cd", "2a", 0, 0, 0], ["V", "4i", 0.1863, 0, 0.6398], ["O", "4i", 0.0298, 0, 0.6976], ["O", "4i", 0.3051, 0, 0.4361], ["O", "4i", 0.3338, 0, 0.8706]], "relaxed_in": "r²SCAN", "starting_structure": "a measured one from the Crystallography Open Database"}, "ground_state": {"method": "r²SCAN", "program": "dft", "energy_above_hull_meV_per_atom": 0, "magnetic_order": "none"}, "notes_on_the_results": {"notes": ["ε∞ is 5.37 and ε₀ is 19.2, and 1/ε∞ − 1/ε₀, as a mean over directions, is 0.131. The longitudinal polar modes that screen most lie between 21 and 118 meV. One mean stands for them only roughly.", "Electrons, at a point near k = (0.51, 0.36, −0.54): the conductivity mass is 2.6, and α uses ⟨√m⟩² = 2.3. Summed over the polar modes, α is 3.01, and with a mean phonon of 67 meV the length √(ħ/2mω) is 4.9 Å. The polaron is bound by 210 meV, and its mass is 5.3. With the band's anisotropy, the coupling adds to the polaron's mass, to first order, as α = 3.32 would in a round band. By direction and band, the masses run from about 1.3 to 6.9 or more, so one mass stands for them only roughly. So heavy a carrier, with so short a length, may really be a small polaron, which this model doesn't describe. Another valley at a point near k = (0, 0, 0.5), 0.10 eV further from the gap, is left out.", "Holes, at the zone-boundary point k = (0.5, 0.5, −0.5): the conductivity mass is 1.3, and α uses ⟨√m⟩² = 1.4. Summed over the polar modes, α is 2.23, and with a mean phonon of 72 meV the length √(ħ/2mω) is 6.2 Å. The polaron is bound by 164 meV, and its mass is 2.2. With the band's anisotropy, the coupling adds to the polaron's mass, to first order, as α = 2.62 would in a round band. By direction and band, the masses run from about 0.82 to 4.4 or more, so one mass stands for them only roughly. Another valley at a point near k = (1, 0.03, −0.5), 0.11 eV further from the gap, is left out.", "Each band within 0.12 eV of an edge is calculated out to 0.4 Å⁻¹ from it, and interpolated smoothly between the calculated directions. The conductivity mass is from the carriers' mean squared speed in those bands, by Boltzmann's weights. Their kT is set to two fifths of the phonons' energy, so that a parabolic band's current would be carried at that energy.", "For the coupling and the range of masses, a band is taken as a parabola in each direction, which understates α and the polaron's mass where it flattens further out. Where it doesn't reach the phonons' energy, the parabola is fitted where it comes nearest to that, and is rough. In the coupling, a split-off band counts by its Boltzmann factor at 300 K, or is left out if it's over 0.04 eV away and flat in some direction. A polaron's mass is the conductivity mass times the factor that Feynman's whole solution gives for the ellipsoid that best fits its band."]}, "run_times": {"this_property": ["r²SCAN DFPT Γ-point phonons, permittivity and Born charges with their ground state (9 atoms, 144 k-points, further k-points of its own for the field's response): 14 s on 16 vCPUs (AMD EPYC).", "r²SCAN single point with band energies (9 atoms, 100 k-points, bands at 393 k-points): 9 s on 16 vCPUs (AMD EPYC).", "r²SCAN single point with band energies, 8 runs (9 atoms, 100 k-points): from 5 s (bands at 1 k-point) to 15 s (bands at 189 k-points) on 4 vCPUs, summing to 70 s.", "Together these used 11 vCPU-minutes."]}}